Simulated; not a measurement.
{"defect": "a dangling bond on O, backed by three Hf", "passivant": "H", "place": "1.9 Å into the amorphous HfO₂ from interface 1, monolayer WS₂ under amorphous HfO₂", "stack": "amorphous HfO₂ on monolayer WS₂", "series": ["one dangling bond's passivants (at H191, a dangling bond on O, backed by three Hf) in a stack of amorphous HfO₂ on monolayer WS₂, by the passivant", "H on the dangling bonds in a stack of amorphous HfO₂ on monolayer WS₂", "H, at the dangling bond that H191 leaves in a stack of amorphous HfO₂ on monolayer MoS₂, and in stacks of the same bonding, by the sheet's metal"], "model": "The clean cell has 198 atoms and is 12.7 × 11.0 Å in the plane. It repeats 6 Å of monolayer WS₂ and 13 Å of amorphous HfO₂, with no vacuum. The periodic stack alternates unstrained monolayer WS₂ with amorphous HfO₂, whose outermost O atoms are 11 Å apart, across van der Waals gaps. One S atom has a weak bond of 2.9 Å to an exposed Hf. The oxide's faces have 2.9 hydroxyl groups per nm². The oxide was melted and quenched alone, between flat walls, on the learned potential NEP89, and then annealed on the learned potential PET-MAD, while a restraint kept the film from polarising along the normal. This one was chosen from 8 that r²SCAN+rVV10 relaxed, by their energies, gaps, built-in fields and odd coordinations. It was made with Mo, of which W then replaced all. r²SCAN+rVV10 aged it by keeping whichever of 294 local disturbances lowered it without ordering the glass further, and relaxed its atoms and its period. It is one model of many possible local structures.", "method": "Plane-wave PAW DFT in our DFT code, with waves that fade out about a cutoff of 510 eV and end at 561, the one k-point (¼, ¼, ¼) and 0.01 eV of Gaussian smearing. The meta-GGA r²SCAN and the screened hybrid HSE06 each relaxed all the atoms, at a fixed lattice. In this stack r²SCAN has rVV10 and HSE06 has D3(BJ), and the others have no dispersion. In the model that corrects for periodic images, the sheet has its bulk crystal's permittivities over one layer's spacing, and a further 0.6 Å of vacuum, with smoothed edges, parts it from the insulator on each side. That width was fitted to the far atoms' potentials in 58 charged states of such stacks with glasses, and in five with h-BN. The learned potential PET-MAD, which knows no charge, relaxed 10 starts of the bare defect and 12 with the passivant, and proposed their forms. Rough neutral single points, and then the relaxed states' orbitals, suggested which charges could be stable with the Fermi level between about -1.3 and 3.7 eV on HSE06's scale below. No charge past ±4 was tried, nor past ±2 in a cell that differs from the clean one only by an O atom or an added H. r²SCAN relaxed the likeliest forms, and any that were built by rule, with the charge 0 or −1 when bare and 0 with the passivant. In each charge that the passivated one held, it also relaxed any new form among the lowest two that another learned potential found from those forms and 32 or more distortions. HSE06 relaxed the lowest of them, and further starts. Each charge's lowest state was then solved again with a free spin and a search for lower electronic states. A charge counts only if it stays at the defect, and its periodic images are removed by this study's own solution of Komsa and Pasquarello's model for layered dielectrics. The single points are only of the charges that HSE06 holds. So small a cell can't show a shallow level. A layer's band edges are calculated apart, in the same functional on a k-mesh, and lined up by the potential at its inner atoms. They are the bulk material's, and lack a thin layer's confinement, though a monolayer's are those of the lone sheet. A crystal's have r²SCAN's shift from spin–orbit coupling, which nothing else has, and a glass's lie in the tails of its bands. No energy has vibrations or temperature.", "known_errors": "Against 10 measured activation energies of H₂'s reaction with dangling bonds and of the H's loss, with zero-point terms, HSE06 was 0.35 eV off on average (16% of their size). That missed our marks, but beat predicting no change between like cases. The others' mean misses were: HISS 0.36 eV (17%), r²SCAN 0.39 eV (18%). At the Si and Ge of a channel, its barriers counted from H₂ in the gas were on average 0.33 eV too low (21%), and its energies to free an H atom 0.48 eV too high (18%). Some of the measured barriers count from H₂ dissolved in the oxide, which could move that first error by 0.1 eV (6%) either way. Those are all in Si, SiGe, SiC or SiO₂, and no other material's, passivant's or step's energy was checked. r²SCAN's anharmonic X–H stretches were on average 2.6% from 12 measured ones, some of them on free surfaces. That failed our check, as it did no better between like cases than predicting no change. Against 10 measured levels of dangling bonds at Si and SiC under SiO₂, HSE06 was 0.58 eV off on average (28% of the gap). That failed our check, as it did no better between like cases than predicting no change. On Si its +1/0 levels were on average 0.31 eV too low (28%), and its 0/−1 levels 0.13 eV too high (12%). On SiC those of a C adatom over a second-layer C, which may not be the measured centre, were 2.01 eV too high (62%). Against 46 measured levels of main-group defects in bulk crystals, placed in the middle of such stacks' channels, HSE06 gave a value for 43, and was 0.13 eV off on average (7% of the gap). That missed our marks, but beat predicting no change between like cases. Against 24 measured levels of transition metals placed likewise, HSE06 was 0.18 eV off on average (13% of the gap). That passed our check. Against 9 measured levels in insulators, which are less surely assigned, HSE06 gave a value for 7, and was 0.54 eV off on average (8% of the insulator's calculated gap), mostly too low. That missed our marks, but beat predicting no change between like cases. Against 36 measured valence offsets at insulators, HSE06 was 0.73 eV off on average (36% of their size), mostly too low. That missed our marks, but beat predicting no change between like cases. HSE06's isotropic hyperfine couplings were a median of 22% from 9 measured ones. That missed our marks, but beat predicting no change between like cases. A 4×4 k-mesh moved r²SCAN's formation energies of seven defects by up to 0.03 eV (about 1%) in a stack on Si that is 12 Å wide, and a Si vacancy's by 0.18 eV (about 5%) in one of 11 Å. The search for forms had one round unless the method says two, and it can miss a lower one, above all in a glass. After one round, a harder search put some charge over 0.1 eV lower in r²SCAN in 18 of 70 random defects, by 0.55 eV on average (19% of those formation energies) and up to 1.3. After two, a third round did so in 8 of 50 others, by 0.47 eV on average (23% of those formation energies) and up to 1.0. A state with fewer than two unpaired electrons had our DFT code's light search for lower electronic states, and its standard one lowered none of 180 such states. In 139 defects, VASP's r²SCAN levels on the same structures differed by 0.02 eV on average (0.8% of the first layer's HSE06 gap). In 73 cases drawn at random, a wider search from another seed found a passivated form over 0.1 eV lower in r²SCAN for 21, by up to 3.44 eV (74% of its binding energy). In 69 cases, VASP's r²SCAN binding energy on the same structures differed by 0.03 eV on average (0.5%).", "notes": ["The passivated site is the clean stack's own, which was built round this H.", "In each charge the search preferred forms in which the passivant stays as a cap on that atom. One with other bonds can be lower.", "The lone interstitial: In HSE06's charge +1 it brings the new bonds Hf80–O147 and O187–H199.", "Bare: The defect may have further levels in its own layer's wider gap, since a charge whose orbital lies in the bands of monolayer WS₂ can't be kept on it here.", "Bare: A level within about 1 eV of an edge of amorphous HfO₂ may be that of a carrier which the glass traps by itself, beside the defect.", "Bare: At a level outside the gap of monolayer WS₂, one of the two charges would in time give its carrier to those bands. It stays at the defect here, since this thin cell's gap is wider or its own atoms hold it.", "With the passivant: No other charge was run, as no form had an orbital at the defect that could take one in that range. This cell can't show a shallow level.", "With the passivant: The defect may have further levels in its own layer's wider gap, since a charge whose orbital lies in the bands of monolayer WS₂ can't be kept on it here."], "conventions": "Edges, levels and orbitals count from each functional's own valence edge of monolayer WS₂, where that layer comes nearest to the bare defect, though a lone interstitial inside that layer counts from the edge at its own place. A built-in field makes that edge vary with depth, which moves any energy that changes the charge. A binding energy is what it takes to remove the passivant, and a reaction energy is negative where passivation gives energy off. An energy at an edge or at mid-gap has the Fermi level there in monolayer WS₂, and each defect in its lowest held charge. Atoms keep their numbers in the clean stack, added ones follow those, and z runs across the layers. Each near atom is at its periodic image nearest the defect, so a bond may cross the cell's edge. An IAO charge is an atom's charge in our DFT code's intrinsic atomic orbitals.", "band_edges_eV": {"HSE06": {"monolayer WS₂": {"valence": 0.0, "conduction": 2.07}, "amorphous HfO₂": {"valence": -1.27, "conduction": 4.28}}, "HISS": {"monolayer WS₂": {"valence": 0.0, "conduction": 2.15}, "amorphous HfO₂": {"valence": -1.72, "conduction": 4.63}}, "TASK": {"monolayer WS₂": {"valence": 0.0, "conduction": 1.78}, "amorphous HfO₂": {"valence": -0.73, "conduction": 4.59}}, "r²SCAN": {"monolayer WS₂": {"valence": 0.0, "conduction": 1.71}, "amorphous HfO₂": {"valence": -0.8, "conduction": 3.62}}}, "binding_energy_eV": {"against a free H atom": {"with both in charge 0": {"HSE06": 5.25, "HISS": 5.16}, "at the valence edge": {"HSE06": 4.61, "HISS": 4.67, "r²SCAN": 4.22}, "at mid-gap": {"HSE06": 3.58, "HISS": 3.59, "r²SCAN": 3.37}, "at the conduction edge": {"HSE06": 2.54, "HISS": 2.52, "r²SCAN": 2.51}}, "against interstitial H, as found at one place 5.6 Å into the amorphous HfO₂": {"at the valence edge, where HSE06 gives that the charge +1": {"HSE06": 0.14, "r²SCAN": 0.07}, "at mid-gap, where HSE06 gives that the charge +1": {"HSE06": 0.14, "r²SCAN": 0.07}, "at the conduction edge, where HSE06 gives that the charge +1": {"HSE06": 0.14, "r²SCAN": 0.07}}}, "reaction_energy_at_mid-gap_eV": {"exchanging atoms with H₂ molecules": {"HSE06": -1.31, "HISS": -1.33, "r²SCAN": -1.03}}, "effect on the gap of monolayer WS₂": {"bare, it has the charge −1 across the gap, as a fixed charge or an ionised acceptor; with the passivant, it is neutral across the gap": ["HSE06", "HISS", "r²SCAN"]}, "lowest_held_charges_as_the_Fermi_level_rises_through_that_gap": {"bare": {"HSE06": ["−1"], "HISS": ["−1"], "TASK": ["−1"], "r²SCAN": ["−1"]}, "passivated": {"HSE06": ["0"], "HISS": ["0"], "r²SCAN": ["0"]}}, "charge_transition_levels_eV": {"bare": {"0/−1": {"HSE06": -0.64, "HISS": -0.49, "TASK": -0.99}}, "passivated": "No deep level was found."}, "agreement_of_the_functionals": {"spread_of_the_binding_energy_at_mid-gap": "0.22 eV, or 6% of HSE06's binding energy", "all_give_the_reaction_with_the_elements_one_sign": true, "all_give_one_effect_on_the_gap": true}, "bare_at_mid-gap_in_HSE06": [{"charge": "−1", "net_spin_moment_mu_B": 0, "atoms": [{"atom": "O155", "bonds_angstrom": {"Hf59": 2.154, "Hf70": 2.155, "Hf53": 2.305}, "bond_angles_degrees": [102.2, 113.1, 134.9], "iao_charge": -0.88, "iao_charge_in_the_clean_stack": -0.85}], "largest_move_of_a_host_atom_angstrom": {"within 5 Å": 0.29, "beyond": 0.16}, "included_correction_for_periodic_images_eV": 0.06}], "passivated_in_HSE06": [{"charge": "0", "net_spin_moment_mu_B": 0, "atoms": [{"atom": "O155", "bonds_angstrom": {"H191": 0.967, "Hf59": 2.424, "Hf70": 2.428, "Hf53": 2.49}, "bond_angles_degrees": [96.0, 97.6, 103.9, 109.9, 111.2, 132.8], "iao_charge": -0.85, "iao_charge_in_the_clean_stack": -0.85}, {"atom": "H191", "bonds_angstrom": {"O155": 0.967}, "iao_charge": 0.37, "iao_charge_in_the_clean_stack": 0.37}], "distances_across_the_defect_angstrom": {"O155–H191": 0.97}, "largest_move_of_a_host_atom_angstrom": {"within 5 Å": 0.02, "beyond": 0.02}, "included_correction_for_periodic_images_eV": 0.0, "near_atoms_angstrom": {"O155": [-0.03, -0.3, 0.38], "H191": [0.03, 0.3, -0.38], "Hf59": [0.63, 1.3, 2.08], "Hf70": [1.74, -1.92, 0.02], "Hf53": [-2.4, -0.51, 1.14], "O120": [-1.49, 1.27, 2.05], "O99": [2.02, 1.9, 0.81], "S33": [0.23, 1.01, -2.92], "O128": [3.07, -0.54, -0.19], "O137": [0.17, -3.31, -0.17], "O157": [-1.49, -2.43, 1.73], "O126": [1.48, -2.39, 1.92], "H194": [-2.68, 2.32, -0.08], "O180": [-0.43, -0.47, 3.51], "S18": [-1.35, -1.74, -2.91], "O132": [2.12, 0.08, 3.06], "O183": [-3.65, 0.78, 0.28], "S30": [1.82, -1.76, -2.91], "O121": [-2.25, 3.18, 0.03]}}], "hydrogen's_vibrations_in_r²SCAN": {"charge": "0", "stretches_with_only_that_bond's_atoms_moving_per_cm": [{"bond": "O155–H191", "length_angstrom": 0.973, "with_H": {"harmonic": 3638, "anharmonic_fundamental": 3450}, "with_D": {"harmonic": 2649, "anharmonic_fundamental": 2549}}], "harmonic_modes_of_its_H_with_all_other_atoms_held_per_cm": [697, 805, 3533], "their_zero_point_energy_eV": {"H": 0.312, "D": 0.221}}, "run_times": ["r²SCAN relaxation in our DFT code, 42 runs (197 to 199 atoms): 118 to 2,231 s each on 16 vCPUs (AMD EPYC, AMD EPYC 9755, AMD EPYC 9R45, Intel Xeon).", "search of the defect's forms with the learned potential PET-MAD, 4 runs (197 to 199 atoms): 140 to 330 s each on 16 vCPUs (AMD EPYC, Intel Xeon).", "r²SCAN single point with a search for lower states in our DFT code, 7 runs (197 to 199 atoms): 217 to 732 s each on 16 vCPUs (AMD EPYC, Intel Xeon, Intel Xeon 6975P-C).", "r²SCAN rough single points on the proposed forms in our DFT code, 9 runs (197 to 199 atoms): 73 to 229 s each on 16 vCPUs (AMD EPYC, Intel Xeon).", "HSE06 relaxation in our DFT code, 3 runs (198 to 199 atoms): 903 to 1,190 s each on 16 vCPUs (AMD EPYC, Intel Xeon).", "HSE06 single point with a search for lower states in our DFT code, 3 runs (197 to 198 atoms): 57 to 62 s each on one H200.", "HSE06 relaxation in our DFT code, 3 runs (197 atoms): 30 to 53 s each on one H200.", "HISS single point with a search for lower states in our DFT code, 2 runs (197 atoms): 71 to 117 s each on one H200.", "HISS single point with a search for lower states in our DFT code, 2 runs (198 atoms): 76 to 91 s each on one H100.", "TASK single point with a search for lower states in our DFT code, 3 runs (197 to 198 atoms): 567 to 1,877 s each on 16 vCPUs (AMD EPYC, Intel Xeon).", "relaxations with a learned potential, and not DFT, 7 runs (198 to 199 atoms): 5 to 16 s each on one shared H100.", "r²SCAN single point with a search for lower states in our DFT code (198 atoms): 16 s on one H100.", "HSE06 relaxation in our DFT code (198 atoms): 22 s on one H100.", "HSE06 single point with a search for lower states in our DFT code (198 atoms): 55 s on one H100.", "r²SCAN displacements of hydrogen in our DFT code (198 atoms): 841 s on 16 vCPUs (Intel Xeon).", "HSE06 relaxation in our DFT code (199 atoms): 1,701 s on 32 vCPUs (Intel Xeon).", "HSE06 single point with a search for lower states in our DFT code, 3 runs (199 atoms): 1,543 to 4,589 s each on 32 vCPUs (Intel Xeon).", "r²SCAN relaxation in our DFT code (198 atoms): 15 s on one H100."]}